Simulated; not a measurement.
{"fragment": "CH3", "formula": "CH3", "covered_by": "PF3*, 3 in the cell, or 2.9 a nm²", "face": "Ru(0001)", "about": "Part of a network of reactions for the thermal atomic layer deposition of Ru on itself. The slab was cut from the crystal at rev-vdW-DF2's lattice (a = 2.711, c = 4.276 Å), and is 6.4 Å thick, with its lowest 50% of atoms held. In rev-vdW-DF2's tests of this slab with Cl, CO and an adatom, a finer k-mesh than the energies' moved an energy of adsorption by up to 0.01 eV (0.5%), a wider cell (where the site was the same) by 0.01 eV (0.6%), and more held layers by 0.07 eV (3.3%), where the percentages are of those energies' mean size.", "method": "Plane-wave PAW DFT in our DFT code. rev-vdW-DF2 made the structures and vibrations, from starts that learned potentials proposed, and r²SCAN+rVV10, optB88-vdW and RPBE are single points on those structures. optB88-vdW is close kin to rev-vdW-DF2, so their agreement shows little. RPBE has no dispersion, so it binds large fragments too weakly, to the slab and to each other. A star marks what is adsorbed. Energies are electronic, with no zero-point energy unless they say so. PET-MAD ran with D3 dispersion. The slab is Ru64, with its lowest 32 atoms held, in a cell of 1.02 nm² by 22.5 Å, with a dipole correction. Its k-mesh is 2×2 shifted for structures and 3×3 shifted for energies, which are extrapolated from a Gaussian smearing of 0.2 eV. Each energy had a search for lower electronic states. rev-vdW-DF2's also tested for a magnet, and the other methods have spin only where it found one. In a bond or a structure the slab's atoms are marked (s) and the layer's (l), and z is from the slab's highest atom under the layer alone. Atoms count as bonded within 1.22 times the sum of their covalent radii plus 0.1 Å, and hollows of different stacking aren't told apart. Wavenumbers are with the slab held still, so by the reduced mass the stretch of a bond to one of its atoms is too low, by up to about half where that atom is much the lighter. The layer is held still too, so the stretch of a heavy atom's bond to one of its light atoms can be several times too low. The layer's copies are spectators, and whatever the equation names is added to them. Every structure has that same count, which stay whole on the slab but are arranged anew, and its energy is taken against the layer alone, as its own search arranged it, which needn't be the lowest way. What is added can squeeze the spectators into the rest of a small cell, which can cost more than on a wide face at this coverage. Only a metal atom that is added, bare or in a complex, may bond to spectators, and not if one of its ligands is their like. Any other bond to one counts as another species, and so as another step. Whether such a layer would form, or last at a process's temperature, isn't tested here.", "the_layer_alone_in_rev-vdW-DF2": {"copies_by_their_bonds": {"P to 1 Ru": 3}}, "known_errors": ["Against 9 binding energies of H, O and small molecules on Ru, Rh and Ir, derived from measurements, the mean absolute error was 0.33 eV (29% of the mean size) in rev-vdW-DF2, 0.49 (43%) in r²SCAN+rVV10, 0.33 (29%) in optB88-vdW and 0.29 (25%) in RPBE. In rev-vdW-DF2, all of them were too strong. RPBE's error is mostly that of NH₃ and two alkanes, which it binds too weakly or not at all. In rev-vdW-DF2, 7 differences between them of over 0.2 eV (0.61 on average) were 25% off, and 100% had the right sign. So rev-vdW-DF2 missed our pass mark (0.2 eV and 25%, with differences under 50% off and 85% right in sign). Trends between faces are barely tested. No measured case had a halogen, a precursor or a large ligand, or was on Mo or a compound.", "That check is of clean faces. Among spectators only two values were checked, water's binding among O on Ru and CO's barrier to burning among O on Rh (with 0.44 of a layer, against the measured 0.5), and the mean absolute error was 0.18 eV (20% of the mean size) in rev-vdW-DF2, 0.33 (37%) in r²SCAN+rVV10, 0.18 (21%) in optB88-vdW and 0.27 (30%) in RPBE. These are too few for a pass.", "A lower arrangement may exist. A fragment that is no step's reactant has seldom had such a start.", "Of 161 random states and tops on covered faces, a search twice as long from another seed found one lower by over 0.1 eV for 29 (18%), by 1.12 eV at most, and only a higher one for 25. It found one for 1 of the 2 that had none.", "In 14 random cases with no spin in the narrower cells, VASP's r²SCAN+rVV10 gave the saddles' heights over their two ends within 0.008 eV of this program's on average (1.0% of their mean size), and 0.04 eV at worst."], "search": "The learned potential PET-MAD relaxed 72 starts, and then 32 changes to the lowest. Another learned potential relaxed the lowest again. DFT relaxed 5 of the proposed structures.", "reaction": "CH3(g) → CH3*", "its_energy_eV": {"covered": {"rev-vdW-DF2": -2.5, "r²SCAN+rVV10": -2.46, "optB88-vdW": -2.36, "RPBE": -1.72, "range": "0.78 eV, 35% of their mean size (0.14 eV without RPBE)", "signs": "agree"}, "clean": {"rev-vdW-DF2": -2.48, "r²SCAN+rVV10": -2.46, "optB88-vdW": -2.33, "RPBE": -1.78}}, "rise_from_the_clean_face_eV": {"rev-vdW-DF2": -0.01, "r²SCAN+rVV10": 0.0, "optB88-vdW": -0.03, "RPBE": 0.06, "range": "0.09 eV, of values near zero (0.03 eV without RPBE)", "signs": "too near zero to tell"}, "in_rev-vdW-DF2": {"bonded": "C to 3 Ru", "bonded_on_the_clean_face": "C to 3 Ru", "bonds_to_the_slab_Å": {"C1–Ru(s)": [2.29, 2.29, 2.3]}, "own_bonds_Å": {"C1–H2": 1.12, "C1–H3": 1.13, "C1–H4": 1.12}, "bader_charge_e": -0.25, "bader_charges_e": {"C1": -0.41, "H2": 0.07, "H3": 0.04, "H4": 0.05}, "work_function_eV": {"the_layer_alone": 5.68, "with_it": 5.46}, "wavenumbers_cm-1": "226 236 376 398 450 468 1173 1271 1295 2690 2780 2812", "to_the_nearest_spectators_Å": ["H2–F(l) 2.38", "H4–P(l) 3.25", "H4–F(l) 3.77"], "structure_Å": "C1 0.00 0.00 1.61; H2 0.05 -1.02 2.06; H3 0.89 0.56 2.01; H4 -0.89 0.49 2.08; Ru(s) 1.32 0.78 -0.09; Ru(s) 0.01 -1.54 -0.10; Ru(s) -1.35 0.74 -0.09; F(l) -0.74 -3.01 3.11; P(l) -2.72 3.17 2.19; F(l) -4.12 -1.22 3.00"}, "run_times": ["a search for a fragment's layers with the learned potential PET-MAD (96 atoms): 1,696 s on 16 vCPUs (AMD EPYC).", "anneals by molecular dynamics, and relaxations with a learned potential, and not DFT (76 atoms): 89 s on one shared H100.", "relaxations with a learned potential, and not DFT, 2 runs (76 to 80 atoms): 1 to 2 s each on one shared H100.", "rev-vdW-DF2 relaxation of a slab in our DFT code, 9 runs (76 to 80 atoms): 71 to 299 s each on 16 vCPUs (AMD EPYC, Intel Xeon).", "rev-vdW-DF2 single point on a slab in our DFT code, with a search for lower electronic states, 3 runs (76 to 80 atoms): 54 to 477 s each on 16 vCPUs (AMD EPYC, Intel Xeon).", "a search for a fragment's poses with the learned potential PET-MAD (68 atoms): 67 s on 16 vCPUs (AMD EPYC).", "a search for a fragment's poses among spectators with the learned potential PET-MAD (80 atoms): 338 s on 16 vCPUs (AMD EPYC).", "r²SCAN+rVV10 single point on a slab in our DFT code, with a search for lower electronic states, 2 runs (76 to 80 atoms): 126 to 612 s each on 16 vCPUs (AMD EPYC, Intel Xeon).", "optB88-vdW single point on a slab in our DFT code, with a search for lower electronic states, 2 runs (76 to 80 atoms): 47 to 105 s each on 16 vCPUs (AMD EPYC, Intel Xeon).", "RPBE single point on a slab in our DFT code, with a search for lower electronic states, 2 runs (76 to 80 atoms): 32 to 56 s each on 16 vCPUs (AMD EPYC).", "rev-vdW-DF2 force constants of an adsorbate by finite differences in our DFT code (80 atoms): 661 s on 16 vCPUs (Intel Xeon)."]}